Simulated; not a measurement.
{"formula": "W2Pd3Pt", "space_group": "Pmm2", "property": "optical response and colour of a metal", "method": {"name": "r²SCAN", "program": "dft", "known_error": "In our tests on 21 metals, its reflectance near 633 nm missed the measured one by 4 percentage points in the median, but by 19 to 28 in copper, TiN and AuAl₂, and in an earlier test by 38 in VN."}, "notes": ["The spectrum is that of independent particles, without local fields or spin–orbit coupling. The free electrons' damping isn't calculated, but taken as 0.1 eV. The transitions between bands are smeared by 0.1 eV, and their lifetimes, which would smooth peaks and dips, are left out.", "A reflectance is a flat surface's at normal incidence, and the colour is that of its mirror reflection in daylight. They and ε are means over polarisations. The film is free-standing and has that mean ε, and the sunlight is AM1.5G. The sphere is far smaller than the wavelength, and a value for a range is a mean over photon energy. The dip is the lowest clear local minimum from 390 to 750 nm, and its place is only rough.", "The lowest plasmon is taken as the first energy at which ε₁ rises through zero with an ε₂ under 2, or under 5 if that zero is sharp."], "values": {"unscreened_plasma_energy_of_free_electrons_eV": 5.4, "least_unscreened_plasma_energy_over_polarisations_eV": 3.48, "polarisation_of_plasmon_and_onset": "along a", "lowest_plasmon_eV": null, "interband_onset_eV": null, "reflectance_percent": {"450 nm": 57, "550 nm": 56, "633 nm": 57, "650 nm": 57}, "permittivity_at_633_nm": {"ε1": 6.1, "ε2": 28}, "dip_in_reflectance": {"wavelength_nm": 520, "reflectance_percent": 55}, "interband_ε2": {"0.5 eV": 34, "0.75 eV": 27, "1 eV": 30, "1.25 eV": 39, "1.5 eV": 35, "2 eV": 28, "3 eV": 27, "5 eV": 9.3}, "colour_CIELAB": {"L*": 80, "a*": 2, "b*": 0, "C*": 2}, "sunlight_absorbed_by_an_opaque_piece_percent": 39, "daylight_through_a_10_nm_film_percent": 15, "width_of_hyperbolic_range_eV": 0.08, "absorption_of_a_small_sphere_in_water_um2_per_um3": {"400 to 700 nm": 8.9, "700 to 1350 nm": 3.4}, "mean_interband_ε2_from_800_to_2500_nm": 33}, "structure": {"cell": {"a": 2.761, "b": 3.939, "c": 8.224}, "sites": [["W", "1a", 0, 0, 0], ["W", "1d", 0.5, 0.5, 0.499], ["Pd", "1a", 0, 0, 0.3367], ["Pd", "1a", 0, 0, 0.6643], ["Pd", "1d", 0.5, 0.5, 0.8309], ["Pt", "1d", 0.5, 0.5, 0.1619]], "relaxed_in": "r²SCAN", "starting_structure": "a calculated one from the Open Quantum Materials Database"}, "ground_state": {"method": "r²SCAN", "program": "dft", "energy_above_hull_meV_per_atom": 21, "magnetic_order": "none"}, "notes_on_the_results": {"notes": ["The free electrons' plasma energy is 5.40 eV (7.1 along a, 5.0 along b and 3.5 along c). The plasmon is given for light polarised along a, where the crystal conducts best. That polarisation's ε₁ first rises through zero at 2.27 eV, but with an ε₂ of 21 that is too damped to count as a plasmon. That polarisation has no plasmon up to 24 eV.", "Up to 8 eV, the mean ε₂ of the transitions between bands has a local peak of 39 at 1.3 eV. For light polarised along a, the ε₂ of the transitions between bands is already over 1 at 0.3 eV, the lowest energy that is looked at, so no onset is given.", "At 633 nm, by axis, ε is −4.9 + 24i along a, 7.8 + 23i along b and 15 + 37i along c. Depending on the polarisation, it reflects 60% along a, 52% along b and 59% along c, a contrast of 9 points by the unrounded values.", "The absorption of a small sphere of it in water has no strong, clear peak between 0.5 and 5 eV, but rises to 50 μm² per μm³ by 5 eV. The sphere's plasmon needs ε₁ near −3.5 and a small ε₂.", "From 0.73 eV to 0.81 eV the crystal is hyperbolic: ε₁ is negative for one polarisation and positive for another, and in both larger in size than ε₂. The loss matters least at 0.76 eV, where ε is −54 + 44i along a, −13 + 38i along b and 21 + 17i along c. Its lower end is set by the positive ε₁, and just beyond it ε is 17 + 18i along c. Its upper end is set by the negative ε₁, and just beyond it ε is −42 + 43i along a."]}, "run_times": {"this_property": ["r²SCAN single point with independent-particle optics (6 atoms, 672 k-points, 336-point k-mesh for the optics, 110 bands, k·p interpolation between the k-points): 83 s on 4 vCPUs (AMD EPYC)."]}}